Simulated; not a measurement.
{"property": "core-level binding energies and their shifts (XPS)", "surface": "amorphous InGaZnO₄ with 6.9 OH per nm²", "species": "SiHCl3 (trichlorosilane), after a reaction on the surface. It is split into Cl2HSi (bonded to the surface's O) and Cl (bonded to the surface's Ga). Within the adsorbate 1 Si–Cl bond opened. Within the slab 1 Ga–O bond opened.", "structure_from": "r²SCAN+rVV10 in our DFT code relaxed it, after a search with a learned potential. That search was for the whole adsorbate and met this product on the way, so other products may lie lower, and the barrier to it wasn't calculated. In that functional it lies at -2.16 eV from the clean slab and the free adsorbate.", "series": ["Core levels of the products of the adsorption of the chlorosilanes on amorphous InGaZnO₄ with 6.9 OH per nm², changing the number of Cl", "Core levels of the products of the adsorption of SiHCl3 on hydroxylated amorphous oxides, changing the oxide"], "slab": "The slab was cut from a glass that the learned potential PET-MAD-S 1.6 quenched from the melt, and that r²SCAN+rVV10 relaxed to zero stress. Its lower part is held, and carries three split water molecules. That potential placed the water, and annealed the slab, and r²SCAN+rVV10 then chose among several forms. Here its cell has 55 O, 12 Zn, 12 In, 12 Ga, 15 H, Si and 3 Cl in all, on 1.16 nm², which makes 0.86 of the added species per nm². This is one patch of 1.2 nm² of one glass, whose sites differ from each other and from other patches'. The clean face is metastable, as a rearranged form of a slab of 105 atoms lies about 0.4 eV lower in r²SCAN+rVV10.", "definition": "A binding energy is the energy that takes one electron out of that atom's core shell, with the other electrons relaxed and the nuclei held, as in the main line of an X-ray photoelectron spectrum (XPS). It counts from the clean face's vacuum level, with the substrate's own lines held where they are on the clean face, as spectra are aligned in practice. A measured spectrum counts from the sample's Fermi level, and so lies several eV lower, so it's the distances between the lines here, the substrate's included, that compare with one. A shift is this line less the other, so that a positive one is a higher binding energy. Its initial-state part is the change in the depth of the shell's Kohn–Sham level without a hole, and its final-state part is the rest, which is negative where the hole is better screened. Satellites, multiplets and vibrations are left out.", "method": "Plane-wave PAW DFT in VASP 6.6.1, in r²SCAN, HSE06 and PBEsol, all on that one structure, with a cutoff of 450 eV, real-space projectors, Gaussian smearing of 0.05 eV, the Γ point, and the Coulomb kernel cut off across the vacuum. The PAW files are O, Zn, In_d, Ga_d, H, Si_GW and Cl_GW. Each energy is the difference of two self-consistent total energies, with and without the hole (ΔSCF). The hole is spherical and has no spin, and the rest of the core is frozen. The runs have no spin. The electron leaves the slab. Our own classical correction turns the thin slab, with a hole in every cell, into a thick solid with one hole. It treats the hole as a charge in a layered dielectric (after Komsa and Pasquarello, Phys. Rev. Lett. 110, 095505, 2013), whose permittivity is the slab's own answer to a field in r²SCAN. With a hole the bands' fillings are held, with few or no empty bands, so VASP's warnings of too few bands and of their order are expected. The energy is minimised until a step gains under 3 meV, or for at most 16 steps (twice, if those still gain over 30), in PBEsol from the ground state's orbitals, and then in each other functional from the last one's. That aims at the state which grows out of the ground state, though where the hole pulls an empty level down, electrons can drift into it. Charges are Bader's, from critic2, and count the hole's own. They're only a rough guide to a shift, since a hole makes its atom's basin swell, and the border between two atoms of one element moves easily. So a species' gain of Bader electrons overstates what the hole draws from the slab, most of all where its atom is bonded to the surface. A bond here is a distance within about 0.4 Å of the sum of two covalent radii. For H that is 0.3 Å, so a line's fragment may be named without an H that bridges to the surface.", "scale": "The calculation gives only differences, so each functional is made to match one measured line of each element, which no shift depends on: Si 2p3/2 at 107.1 eV in SiH4 gas (our estimate from the 107.3 eV that Ozaki et al., 2016 give for Si 2p, which we take for the doublet's centre); Cl 2p3/2 at 207.39 eV in HCl gas (as given by Beach, 1985); O 1s at 539.9 eV in H2O gas (as given by Ozaki et al., 2016); Ga 2p3/2 at 1116.4 eV from the Fermi level in gallium (as given by the X-Ray Data Booklet), with HSE06 made to match r²SCAN on GaMe3 gas instead; In 3d5/2 at 443.9 eV from the Fermi level in indium (as given by the X-Ray Data Booklet), with HSE06 made to match r²SCAN on InMe3 gas instead; Zn 2p3/2 at 1021.8 eV from the Fermi level in zinc (as given by the X-Ray Data Booklet), with HSE06 made to match r²SCAN on ZnMe2 gas instead. ", "known_errors": "Our lab check was on OH, water and small molecules on oxides, half of them on TiO₂. r²SCAN missed 14 measured shifts between two lines of one element in one sample by 0.30 eV on average, or 11% of their mean size (HSE06 by 0.31 eV and PBEsol by 0.29 eV), and by 1.1 at most, and had the right sign in 14 of the 14 of 0.2 eV or more. It missed 4 distances between lines of unlike elements by 0.34 eV on average, or 0.16% (HSE06 by 0.26 eV and PBEsol by 0.53 eV), and by 0.5 at most. That met our own marks. It had no case like this one, with such a species on this sort of substrate, so these values' errors may be larger. The scale of Ga, In and Zn is set in a metallic crystal, and carries over to other materials less well. On such scales r²SCAN's binding energies of gases were off from measurements by -0.1 to +0.1 eV for Sn, -1.2 to -0.3 eV for Ti, -1.1 to -0.3 eV for Cr, +0.3 to +0.4 eV for Fe and +0.2 to +0.9 eV for Co (at most 0.3%), and no other element was tested. A distance between such a line and another element's has that error too, and shifts between like compounds should be surer. On the molecules by which we chose the PAW files, r²SCAN's shifts differed on average from those of all-electron PySCF, whose whole core relaxes, by 0.18 eV for Si (7%; 6 molecules; 0.11 eV in the final-state part alone), 0.09 eV for Cl (3%; 7 molecules; 0.03 eV in the final-state part alone), 0.03 eV for O (2%; 8 molecules; 0.05 eV in the final-state part alone), 0.04 eV for Ga (2%; 4 molecules; 0.29 eV in the final-state part alone), 0.04 eV for In (2%; 3 molecules; 0.08 eV in the final-state part alone) and 0.14 eV for Zn (6%; 3 molecules; 0.29 eV in the final-state part alone). In tests on a few insulators and semiconductors, a line moved by 0.03 eV on average and 0.16 at most with the holes twice as far apart, at the same coverage (21 holes, in PBEsol); by 0.03 eV on average and 0.10 at most with a thicker slab (9 holes, in PBEsol); by 0.01 eV on average and 0.08 at most with a finer k-mesh (15 holes, in PBEsol); by 0.03 eV on average and 0.13 at most with a cutoff of 600 eV and exact projectors (9 holes, in r²SCAN). Between our thin slabs of one compound, the distance of the substrate's own lines from each other varies by up to about 0.4 eV (0.7 in SrTiO₃). No shift of a surface species from a free molecule was checked against measurements, and such a one also has the error of the face's vacuum level. The lines are for this coverage, and include the field of the species in the other cells. In three PBEsol tests outside metals, a quarter of the coverage moved a line by 0.14 to 0.37 eV, or 14 to 27% of the species' change to the vacuum level. A line also depends on its structure: bonds 0.02 Å shorter moved one molecule's Hf 4f by 0.22 eV.", "substrate": {"about": "Its own lines are of a hole on one atom near the clean slab's middle, which is only 5 Å under its outermost atoms, moved by their initial-state shifts to the mean of that element's atoms there.", "binding_energy_eV": {"In 3d5/2": {"r²SCAN": 448.97, "HSE06": 449.05, "PBEsol": 448.82}, "Ga 2p3/2": {"r²SCAN": 1121.72, "HSE06": 1121.84, "PBEsol": 1121.49}, "Zn 2p3/2": {"r²SCAN": 1025.85, "HSE06": 1025.97, "PBEsol": 1025.75}, "O 1s": {"r²SCAN": 534.55, "HSE06": 534.54, "PBEsol": 534.64}}, "standard_deviation_of_those_atoms'_levels_in_r²SCAN_eV": {"In": 0.35, "Ga": 0.36, "Zn": 0.21, "O": 0.43}, "electronic_permittivity_in_the_slab's_middle_in_r²SCAN": 4.0, "change_of_the_vacuum_level_from_the_clean_face's_in_r²SCAN_eV": 0.23}, "lines": [{"line": "Si 2p3/2", "atom": "Si1", "which_is": "Si in Cl2HSi, bonded to H and 2 Cl, and to O of the surface", "atoms_like_it_with_itself": 1, "bond_lengths_ang": {"H": [1.46], "Cl": [2.05, 2.08], "surface O": [1.6]}, "height_over_the_clean_face's_outermost_heavy_atom_ang": 1.0, "binding_energy_eV": {"r²SCAN": 107.91, "HSE06": 108.03, "PBEsol": 107.68}, "shifts": [{"from": "free SiHCl3's Si bonded to H and 3 Cl", "eV": {"r²SCAN": -1.64, "HSE06": -1.58, "PBEsol": -1.7}, "initial-state_part_in_r²SCAN_eV": -0.64, "final-state_part_in_r²SCAN_eV": -1.0}], "in_r²SCAN": {"bader_charge_without_and_with_the_hole_e": [2.9, 2.47], "species'_gain_of_bader_electrons_with_the_hole": 0.31, "correction_for_the_hole's_images_already_included_eV": 3.02}}, {"line": "Cl 2p3/2", "atom": "Cl2", "which_is": "Cl, bonded to Ga of the surface", "atoms_like_it_with_itself": 1, "bond_lengths_ang": {"surface Ga": [2.17]}, "height_over_the_clean_face's_outermost_heavy_atom_ang": 1.0, "binding_energy_eV": {"r²SCAN": 203.52, "HSE06": 203.56, "PBEsol": 203.48}, "shifts": [{"from": "free SiHCl3's Cl bonded to Si", "eV": {"r²SCAN": -3.08, "HSE06": -3.04, "PBEsol": -3.11}, "initial-state_part_in_r²SCAN_eV": -1.78, "final-state_part_in_r²SCAN_eV": -1.3}], "in_r²SCAN": {"bader_charge_without_and_with_the_hole_e": [-0.63, 0.1], "species'_gain_of_bader_electrons_with_the_hole": 0.24, "correction_for_the_hole's_images_already_included_eV": 2.95}}, {"line": "Cl 2p3/2", "atom": "Cl3", "which_is": "Cl in Cl2HSi, bonded to Si", "atoms_like_it_with_itself": 2, "bond_lengths_ang": {"Si": [2.08]}, "hydrogen_bonds": ["accepted from O, 2.29 Å from the H"], "height_over_the_clean_face's_outermost_heavy_atom_ang": 0.9, "binding_energy_eV": {"r²SCAN": 205.3, "HSE06": 205.34, "PBEsol": 205.22}, "shifts": [{"from": "free SiHCl3's Cl bonded to Si", "eV": {"r²SCAN": -1.3, "HSE06": -1.26, "PBEsol": -1.37}, "initial-state_part_in_r²SCAN_eV": -0.14, "final-state_part_in_r²SCAN_eV": -1.16}], "in_r²SCAN": {"bader_charge_without_and_with_the_hole_e": [-0.75, 0.01], "species'_gain_of_bader_electrons_with_the_hole": 0.14, "correction_for_the_hole's_images_already_included_eV": 3.02}}, {"line": "O 1s", "atom": "O4", "which_is": "surface O bonded to Zn and Ga, and to Si of the species", "atoms_like_it_with_itself": 1, "bond_lengths_ang": {"Zn": [1.95], "Ga": [2.09], "species Si": [1.6]}, "height_over_the_clean_face's_outermost_heavy_atom_ang": -0.4, "binding_energy_eV": {"r²SCAN": 536.65, "HSE06": 536.66, "PBEsol": 536.66}, "shifts": [{"from": "the substrate's own line", "eV": {"r²SCAN": 2.1, "HSE06": 2.12, "PBEsol": 2.02}, "initial-state_part_in_r²SCAN_eV": 1.17, "final-state_part_in_r²SCAN_eV": 0.93}], "in_r²SCAN": {"bader_charge_without_and_with_the_hole_e": [-1.48, -0.88], "correction_for_the_hole's_images_already_included_eV": 2.87}}, {"line": "Ga 2p3/2", "atom": "Ga5", "which_is": "surface Ga bonded to 3 O, and to Cl of the species", "atoms_like_it_with_itself": 1, "bond_lengths_ang": {"O": [1.83, 1.85, 1.91], "species Cl": [2.17]}, "height_over_the_clean_face's_outermost_heavy_atom_ang": -1.2, "binding_energy_eV": {"r²SCAN": 1122.49, "HSE06": 1122.62, "PBEsol": 1122.24}, "shifts": [{"from": "the substrate's own line", "eV": {"r²SCAN": 0.77, "HSE06": 0.78, "PBEsol": 0.75}, "initial-state_part_in_r²SCAN_eV": 0.47, "final-state_part_in_r²SCAN_eV": 0.3}], "in_r²SCAN": {"bader_charge_without_and_with_the_hole_e": [1.83, 2.19], "correction_for_the_hole's_images_already_included_eV": 2.75}}], "agreement_of_the_functionals": {"shifts_whose_sign_they_agree_on": 5, "shifts_whose_sign_they_disagree_on": 0, "their_mean_span": "0.09 eV, or 5% of the shifts' mean size"}, "clean_face's_top_atoms'_binding_energies_in_r²SCAN_eV": ["O bonded to H, Ga and In, 2.7 Å deep: 535.99", "O bonded to H, Ga and In, 0.3 Å deep: 537.20", "Ga bonded to 4 O, 2.0 Å deep: 1121.90", "Ga bonded to 4 O, 2.5 Å deep: 1122.23", "O bonded to H and Ga, 0.0 Å deep: 536.09", "O bonded to H and Ga, 0.4 Å deep: 536.46", "O bonded to H and 2 Zn, 1.8 Å deep: 536.45", "O bonded to H, In and Zn, 0.5 Å deep: 535.83", "Ga bonded to 5 O, 1.8 Å deep: 1122.26"], "structure": {"about": "In Å, with z along the outward normal. The atoms with lines are numbered, and the rest of the species and the slab's nearest atoms follow.", "cell_ang": [[10.829, 0.0, 0.0], [0.318, 10.751, 0.0], [0.0, 0.0, 24.0]], "atoms": ["Si1 0.00 0.00 0.00", "Cl2 -3.61 -0.60 -0.04", "Cl3 2.01 -0.54 -0.13", "O4 -0.66 -0.04 -1.46", "Ga5 -3.78 -0.76 -2.21", "H -0.60 -0.89 0.99", "Cl 0.03 1.91 0.76", "O -5.44 -1.42 -2.60", "O -3.29 0.84 -3.01", "O -2.39 -1.90 -2.85", "Zn -1.55 1.46 -2.33", "Ga -0.49 -1.62 -2.83", "H 0.78 -2.36 -0.78", "H -5.72 -1.06 -3.45", "H 1.03 0.35 -3.30", "H -1.80 3.16 -0.45", "O 0.53 -0.34 -3.78", "O 0.11 -2.76 -1.35", "H 3.17 -2.84 -1.67", "H 1.33 4.33 -0.68", "H 2.74 1.83 -2.01", "Ga -3.04 -3.53 -3.51", "O -4.29 -1.15 -5.33", "Ga -4.52 2.28 -2.94", "O -2.25 2.98 -1.29", "O -0.74 2.65 -3.66", "O 2.21 1.75 -2.81"]}, "run_times": ["the ground state of a slab in VASP, in PBEsol and then r²SCAN and then HSE06, with its answer to a field (110 atoms): 1,801 s on 16 vCPUs (AMD EPYC).", "a core hole of a slab in VASP, in PBEsol and then r²SCAN and then HSE06, 5 runs (110 atoms): 932 to 1,707 s each on 16 vCPUs (AMD EPYC, Intel Xeon)."]}